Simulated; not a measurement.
{"formula": "K2Na3InO4", "space_group": "Pnnm", "property": "elastic stiffness", "method": {"name": "r²SCAN, from the stresses under strains of about 1% with the atoms relaxed, at 0 K", "program": "dft", "known_error": "In our tests of r²SCAN on semiconductors and insulators without moments, the bulk modulus was typically 6% from the measured one (167 crystals), and the shear modulus 4%, mostly too high (57)."}, "notes": ["The constants are the independent ones, in Voigt's notation, with x along a and y in the plane of a and b.", "The first three moduli are a polycrystal's, as Hill's means of Reuss's and Voigt's bounds, and they give the sound speeds and the Debye temperature. The hydrostatic bulk modulus is a single crystal's, in the limit of zero pressure. The minimum conductivity is Cahill's estimate of what vibrations alone would carry in the same solid fully disordered, at high temperature, and isn't the crystal's.", "An elastically stable crystal can still have unstable vibrations.", "The remaining notes are on the crystal's structure and ground state.", "The gap in r²SCAN is typically 20 to 30% too narrow, by our tests."], "values": {"bulk_modulus_GPa": 49.0, "shear_modulus_GPa": 25.0, "young_modulus_GPa": 64.2, "poisson_ratio": 0.28, "elastically_stable": true, "elastic_constants_GPa": {"C11": 77.1, "C12": 21.1, "C13": 41.7, "C22": 79.2, "C23": 37.4, "C33": 93.2, "C44": 22.0, "C55": 32.9, "C66": 22.9}, "density_g_per_cm3": 3.28, "hydrostatic_bulk_modulus_GPa": 48.0, "bulk_modulus_bounds_GPa": [48.0, 50.0], "shear_modulus_bounds_GPa": [24.6, 25.5], "universal_anisotropy_index": 0.24, "bulk_over_shear_modulus": 1.96, "young_moduli_along_x_y_z_GPa": [58.1, 63.9, 61.4], "linear_compressibilities_along_x_y_z_per_TPa": [8.8, 8.73, 3.29], "longitudinal_sound_speed_km_per_s": 5.01, "transverse_sound_speed_km_per_s": 2.76, "mean_sound_speed_km_per_s": 3.08, "debye_temperature_K": 360, "minimum_lattice_thermal_conductivity_W_per_m_K": 0.9}, "structure": {"cell": {"a": 9.212, "b": 9.504, "c": 7.533}, "sites": [["K", "4e", 0, 0, 0.2438], ["K", "4g", 0.2667, 0.2637, 0], ["Na", "4g", 0.2629, 0.925, 0], ["Na", "8h", 0.0175, 0.3495, 0.2487], ["In", "4g", 0.2274, 0.6284, 0], ["O", "4g", 0.0578, 0.778, 0], ["O", "4g", 0.4314, 0.7234, 0], ["O", "8h", 0.1994, 0.5164, 0.2327]], "relaxed_in": "r²SCAN", "starting_structure": "a measured one from the Crystallography Open Database"}, "ground_state": {"method": "r²SCAN", "program": "dft", "energy_above_hull_meV_per_atom": 0, "magnetic_order": "none"}, "run_times": {"this_property": ["r²SCAN relaxation in a fixed cell for the elastic constants, 7 runs (40 atoms, 36 k-points): from 23 s (4 steps) to 62 s (5 steps) on 16 vCPUs, summing to 4.4 min."]}}